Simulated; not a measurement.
{"formula": "VRh2Pt", "space_group": "Amm2", "property": "optical response and colour of a metal", "method": {"name": "r²SCAN", "program": "dft", "known_error": "In our tests on 21 metals, its reflectance near 633 nm missed the measured one by 4 percentage points in the median, but by 19 to 28 in copper, TiN and AuAl₂, and in an earlier test by 38 in VN."}, "notes": ["The spectrum is that of independent particles, without local fields or spin–orbit coupling. The free electrons' damping isn't calculated, but taken as 0.1 eV. The transitions between bands are smeared by 0.1 eV, and their lifetimes, which would smooth peaks and dips, are left out.", "A reflectance is a flat surface's at normal incidence, and the colour is that of its mirror reflection in daylight. They and ε are means over polarisations. The film is free-standing and has that mean ε, and the sunlight is AM1.5G. The sphere is far smaller than the wavelength, and a value for a range is a mean over photon energy.", "The lowest plasmon is taken as the first energy at which ε₁ rises through zero with an ε₂ under 2, or under 5 if that zero is sharp. The strongest peak of energy loss can lie far higher. Over 8 eV ε₁ often grazes zero, so the plasmon can be many eV wide, and another zero could have counted. Its energy hasn't been tested against measurement."], "structure": {"cell": {"a": 4.309, "b": 5.424, "c": 9.446}, "sites": [["V", "2a", 0, 0, 0], ["V", "2b", 0.5, 0, 0.3408], ["Rh", "2a", 0, 0, 0.5033], ["Rh", "2b", 0.5, 0, 0.8397], ["Rh", "4d", 0, 0.2493, 0.2585], ["Pt", "4e", 0.5, 0.2475, 0.0895]], "relaxed_in": "r²SCAN", "starting_structure": "a calculated one from the Open Quantum Materials Database"}, "values": {"unscreened_plasma_energy_of_free_electrons_eV": 3.86, "least_unscreened_plasma_energy_over_polarisations_eV": 3.72, "polarisation_of_plasmon_and_onset": "none, as they are those of the mean ε", "lowest_plasmon_eV": 10.11, "interband_onset_eV": null, "reflectance_percent": {"450 nm": 73, "550 nm": 72, "633 nm": 71, "650 nm": 70}, "permittivity_at_633_nm": {"ε1": 0.02, "ε2": 67}, "interband_ε2": {"0.5 eV": 80, "0.75 eV": 54, "1 eV": 45, "1.25 eV": 49, "1.5 eV": 59, "2 eV": 64, "3 eV": 25, "5 eV": 7.4}, "colour_CIELAB": {"L*": 88, "a*": -1, "b*": -1, "C*": 1}, "sunlight_absorbed_by_an_opaque_piece_percent": 31, "daylight_through_a_10_nm_film_percent": 6, "width_of_hyperbolic_range_eV": 0.0, "absorption_of_a_small_sphere_in_water_um2_per_um3": {"400 to 700 nm": 5.8, "700 to 1350 nm": 2.1}, "mean_interband_ε2_from_800_to_2500_nm": 54}, "ground_state": {"method": "r²SCAN", "program": "dft", "energy_above_hull_meV_per_atom": 3, "magnetic_order": "none"}, "notes_on_the_results": {"notes": ["The free electrons' plasma energy is 3.86 eV (4.1 along a, 3.7 along b and 3.7 along c). The mean ε₁ first rises through zero at 0.70 eV, but with an ε₂ of 63 that is too damped to count as a plasmon. The lowest zero that is sharp, or has little loss, is the plasmon at 10.11 eV.", "Up to 8 eV, the mean ε₂ of the transitions between bands has a local peak of 67 at 1.9 eV. It is already over 1 at 0.3 eV, the lowest energy that is looked at, so no onset is given. A clear window, in which it stays under 1 just above the plasmon, is looked for only where the plasmon lies under 5 eV.", "At 633 nm, by axis, ε is −2.0 + 74i along a, 1.1 + 61i along b and 0.98 + 64i along c. Depending on the polarisation, it reflects 72% along a, 70% along b and 70% along c, a contrast of 3 points by the unrounded values.", "The absorption of a small sphere of it in water has no strong, clear peak between 0.5 and 5 eV, but rises to 56 μm² per μm³ by 5 eV. The sphere's plasmon needs ε₁ near −3.5 and a small ε₂.", "From 0.45 eV to 0.80 eV, ε₁ is negative for one polarisation and positive for another. But to count as hyperbolic it has to be larger in size than ε₂ in both, and no such range is 0.05 eV wide. Within that stretch it comes nearest at 0.76 eV, where ε is −8.1 + 42i along a, 11 + 62i along b and 9.7 + 66i along c."]}, "run_times": {"this_property": ["r²SCAN single point with independent-particle optics (8 atoms, 576 k-points, 288-point k-mesh for the optics, 141 bands, k·p interpolation between the k-points): 3.2 min on 4 vCPUs (Intel Xeon)."]}}